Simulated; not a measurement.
{"formula": "LiBiIn2Cl6", "space_group": "P2_1/c", "property": "orbital make-up of the electronic states", "method": {"name": "r²SCAN+rVV10, with Löwdin's projections of the states", "program": "our DFT code", "known_error": "In our tests on 61 crystals, our DFT code and VASP agreed within 0.05 eV on a centre and 1 point on a share nine times in ten, but another choice of orbitals often changes a share by 10 to 60% of itself, and typically moves a centre by 0.1 eV, or by 0.3 for an early metal's d and 0.7 for a metal's p."}, "notes": ["Our DFT code projects the states on free atoms' orbitals, made orthogonal by Löwdin's method, and our own script averages over energy, so counts and shares are approximate.", "A shell's centre is the mean energy of the middle 80% of its filled states, over all its element's atoms, and its marks are the means around their 10% and 90% points. Its count includes its share of the bonds, so a formally empty shell has one too.", "Energies are from the valence-band top, and states are counted down to −17 eV. A shell may have gaps between its marks, so its centre is a mean and needn't be a level. Weight in a distant band can pull a mark far out, and the centre too.", "The shares of the highest filled and the lowest empty state are means over any states that are degenerate with them. Those within 0.3 eV can differ, since a flatter band nearby can outweigh that state.", "The rest of the states lies in shells that aren't named, such as most elements' outer s, or in no orbital, as between the atoms. Most metals' empty p shells aren't projected on, so their neighbours' counts and shares take in part of that weight.", "These states are calculated without spin–orbit coupling, which would split Bi 6p and In 5p.", "The remaining notes are on the crystal's structure and ground state.", "Without spin–orbit coupling, the gap in r²SCAN+rVV10 of a compound of Pb, Bi or Po can be far wider than the real one, as it is in PbTe and Bi₂Te₃.", "With spin–orbit coupling a gap in r²SCAN+rVV10 is usually too narrow, so it needn't be nearer the real one than the gap without."], "structure": {"cell": {"a": 7.069, "b": 7.34, "c": 12.488, "beta": 124.22}, "sites": [["Li", "2a", 0, 0, 0], ["Bi", "2d", 0.5, 0, 0.5], ["In", "4e", 0.2338, 0.0625, 0.7485], ["Cl", "4e", 0.1504, 0.2045, 0.4646], ["Cl", "4e", 0.2643, 0.6904, 0.4657], ["Cl", "4e", 0.3183, 0.0089, 0.2427]], "relaxed_in": "r²SCAN+rVV10", "starting_structure": "a calculated one from the Alexandria database"}, "values": {"filled_shells": {"Bi 6s": {"electrons_per_atom": 2.0, "centre_eV": -9.58, "lower_mark_eV": -13.7, "upper_mark_eV": -1.6}, "Bi 6p": {"electrons_per_atom": 1.8, "centre_eV": null, "lower_mark_eV": null, "upper_mark_eV": -3.5}, "In 5s": {"electrons_per_atom": 2.0, "centre_eV": -1.8, "lower_mark_eV": -4.3, "upper_mark_eV": -0.2}, "In 5p": {"electrons_per_atom": 0.7, "centre_eV": null, "lower_mark_eV": null, "upper_mark_eV": -2.0}, "Cl 3p": {"electrons_per_atom": 5.5, "centre_eV": -2.6, "lower_mark_eV": -4.3, "upper_mark_eV": -1.3}}, "shares_within_0.3_eV_of_the_valence_band_top_percent": {"In 5s": 54, "Cl 3p": 44, "In 5p": 1, "the rest": 1}, "shares_within_0.3_eV_of_the_conduction_band_bottom_percent": {"Bi 6p": 54, "Cl 3p": 18, "In 5p": 12, "In 5s": 1, "the rest": 16}, "shares_of_the_highest_filled_state_percent": {"In 5s": 52, "Cl 3p": 47, "the rest": 1}, "shares_of_the_lowest_empty_state_percent": {"Bi 6p": 48, "In 5p": 17, "Cl 3p": 13, "In 5s": 1, "the rest": 21}}, "ground_state": {"method": "r²SCAN+rVV10", "program": "our DFT code", "energy_above_hull_meV_per_atom": 96, "magnetic_order": "none"}, "notes_on_the_results": {"notes": ["Part of Bi 6p lies far down, among the s bands, which pull its lower mark down to −14.9 eV, and can pull its centre too, which comes out at −5.58 eV, so neither is given as a value.", "Part of In 5p lies far down, among the s bands, which pull its lower mark down to −15.1 eV, and can pull its centre too, which comes out at −5.12 eV, so neither is given as a value."]}, "run_times": {"this_property": ["Our DFT code, r²SCAN+rVV10 single point with density of states (20 atoms, 48 k-points, 384-point k-mesh for the density of states): 29 s on 16 vCPUs (AMD EPYC)."]}}